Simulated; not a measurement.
{"formula": "EuCuIn4", "space_group": "Cmcm", "property": "surface energy and work function", "of": {"face": "(0 0 1)", "termination": "half a plane of EuCuIn, with In at 1.48 Å beneath it as cut"}, "method": {"name": "r²SCAN on a slab", "program": "dft", "known_error": "In our r²SCAN tests on four faces of Fe and Ni, work functions were 0.25 to 1.0 eV too low, and Fe's mean surface energy matched measurement; other magnets' are untested."}, "notes": ["The slab was started in the crystal's magnetic order, and no other was tried at the face.", "The surface stress is rough: in our test on one face of a metal, it went from 0.8 to 1.9 N/m with the mesh and the thickness.", "The moments are sizes, for each element's outermost atoms, however deep those lie. Each is within a sphere whose radius is about 0.4 of its atom's shortest bond, so a change in that bond at the face changes the value by that alone.", "The cut leaves half of one plane on each side, and a face that ends in a whole plane can have very different values.", "The cut breaks 18.3 Eu–In (3.35 to 3.77 Å), 15.7 In–In (2.96 to 3.68 Å), 7.8 Cu–In (2.65 to 2.78 Å) and 2.6 Eu–Cu (3.45 Å) bonds per nm², for the two new faces together.", "The slab is bare and stoichiometric. A learned potential (PET-OMat) chose its cut and starting positions, from which r²SCAN relaxed it. A reconstruction may have been missed, and no other thickness was tried.", "The remaining notes are on the crystal's structure and ground state.", "r²SCAN puts Eu's filled 4f levels too high, which narrows the gap of a compound of divalent Eu or closes it, and its volume can be 5% too small.", "r²SCAN can choose the wrong magnetic order in a metal."], "structure": {"cell": {"a": 4.501, "b": 16.994, "c": 7.363}, "sites": [["Eu", "4c", 0, 0.3807, 0.25], ["Cu", "4c", 0, 0.7268, 0.25], ["In", "4a", 0, 0, 0], ["In", "4c", 0, 0.5721, 0.25], ["In", "8f", 0, 0.186, 0.0488]], "relaxed_in": "r²SCAN", "starting_structure": "a measured one from the Crystallography Open Database", "slab": {"atoms": 48, "thickness_A": 14.7, "surface_cell": {"a": 8.79, "b": 9.0, "gamma": 104.8}}}, "values": {"surface_energy_J_per_m2": 0.85, "work_function_eV": 3.56, "tensile_surface_stress_averaged_over_directions_N_per_m": 0.6, "outer_atoms_move_out_from_slab_middle_A": {"Eu": -0.31, "Cu": -0.43, "In": 0.02}, "moment_within_spheres_of_topmost_atoms_μB": {"Eu": 6.92}, "their_moment_within_spheres_in_the_crystal_μB": {"Eu": 6.86}}, "ground_state": {"method": "r²SCAN", "program": "dft", "energy_above_hull_meV_per_atom": 0, "magnetic_order": "antiferromagnetic"}, "notes_on_the_results": {"notes": ["Another cut of this face gives 0.86 J/m², as the mean of its two sides.", "Another cut of this face gives 0.86 J/m²."]}, "run_times": {"this_property": ["The learned potential PET-OMat, first guess at the structure, which DFT may not use (24 atoms): 10 s on 4 vCPUs (Intel Xeon).", "The learned potential PET-OMat, screening and relaxations of candidate slabs, 3 runs (at most 96 atoms): from 62 s (1 face) to 4.2 min (12 faces) on 16 vCPUs (Intel Xeon), summing to 6.3 min.", "r²SCAN relaxation in a fixed cell, 7 runs (spin-polarised, cell with vacuum): from 2.8 min (48 atoms, 20 k-points, 5 steps) to 8.0 min (48 atoms, 25 k-points, 5 steps) on 16 vCPUs, summing to 39 min.", "r²SCAN single point, 10 runs (spin-polarised): from 2.6 min (24 atoms, 392 k-points) to 9.2 min (48 atoms, 42 k-points, cell with vacuum) on 16 vCPUs, summing to 64 min.", "Together these used 29 vCPU-hours.", "These runs were for 7 cuts of its faces together."]}}